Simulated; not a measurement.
{"material": "amorphous SiO₂/largely crystalline HfO₂ with an oxide layer of 50% Ga and 50% Mo", "family": "dipole layers between amorphous silica and largely crystalline hafnia", "design": {"dopant": "Ga", "codopant": "Mo", "share": 50}, "added_cations_1e14_per_cm2": {"Ga": 3.63, "Mo": 3.63}, "method": "Learned potentials made this structure. NEP89 quenched the two films, and PET-MAD relaxed them, and then, with every mass set to 25 u, melted the middle of the stack at 5000 K, held it at 3200 K for 4.5 ps, cooled it to 1400 K in 9 ps and then to 100 K, and relaxed it. r²SCAN at 500 eV (PAW, Γ point, dipole correction) then relaxed it for up to 12 steps, towards 0.12 eV/Å. Atoms tagged 0 stayed where the potentials put them, and those tagged 2 moved as one body. The undoped stacks' and crystalline oxides' values were calculated beforehand in the DFT code, with the same PAW files. A threshold shift is the vacuum step of a blank, which is the same stack with a layer of HfO₂, less this stack's.", "check_against_measurements": "This method missed its check: for six elements, differences between mean shifts were 0.32 V off, where 0.25 was allowed and predicting no change gives 0.44. That supports a large change's direction, and not its size. The other quantities are unchecked. No measured shift was compared for Ga. No measured shift was compared for Mo.", "limits": "There is no silicon channel, gate metal or fixed charge, and the layer was put at the interface by hand. The potentials have no explicit long-range electrostatics. PET-MAD's energies favour large dipoles more than r²SCAN's do, so it probably exaggerates differences between layers. The slab's free faces can set its gap. The melt's height is fixed by an assumed volume for each oxide, which the added thickness mostly repeats.", "note": "This is one small glass. Its step scatters from glass to glass by 0.6 to 1.2 V, depending on the layer, so only the mean of many is a prediction. A state's shares are as the DFT code divides it among the atoms, and another division would give other shares.", "zero_of_the_shifts": "The blank only adds HfO₂ to HfO₂, which should shift nothing, yet its vacuum step lies 0.26 ± 0.05 V from that of the stack with no layer, for an unknown cause. So the zero of these shifts is unsure by about that much, and those from the blank were mostly more negative than the measured ones.", "threshold_shift_of_all_cells_V": {"mean": -0.004, "standard_error": 0.075, "cells": 128, "mean_from_the_stack_with_no_layer": 0.261}, "r2SCAN": {"vacuum_step_hafnia_less_silica_eV": -1.654, "slab_gap_eV": 2.449, "highest_filled_state_shares": {"O": 0.95, "Si": 0.0, "Hf": 0.05, "Mo": 0.0, "Ga": 0.0}, "lowest_empty_state_shares": {"O": 0.36, "Si": 0.03, "Hf": 0.01, "Mo": 0.61, "Ga": 0.0}, "threshold_shift_V": -0.021, "largest_force_left_eV_per_angstrom": 0.132, "dopants": {"Ga": {"effective_coordination_number": 4.13, "oxygen_bond_angstrom": 1.864, "share_of_its_oxygens_on_Si": 0.46, "share_of_its_oxygens_on_Hf": 0.54}, "Mo": {"effective_coordination_number": 4.0, "oxygen_bond_angstrom": 1.794, "share_of_its_oxygens_on_Si": 0.17, "share_of_its_oxygens_on_Hf": 0.61}}, "Si_O_Si_bridges": 42, "oxygens_on_one_Si": 12, "O_O_bonds": 0}, "structure_from_the_learned_potentials": {"cell_angstrom": [10.5, 10.5, 30.0], "elements": "O O O Si O O O Si Si Si O O O O Si O O O O O O O O O O Si Si O O O Si Si O Si O O Si O O O Si Si Si O Si O O Si O O O O O O O O Si O Si O O Si Si O Si O Si Si O Si O O O Hf O O Hf O O Hf O O O Hf O O Hf Hf Hf O O Hf Hf O O O Hf Hf O O O O O O O Hf O Hf Hf Hf O O O O O O O Hf O O Hf O O Hf O Hf O O O Hf Hf O Hf O O O O O O O O Hf Hf O O Mo Ga O O O Mo Mo Mo O Ga O O Ga O O O O O O O Ga O O O O", "tags": "10011101101011011000001010011010111000100000101001110010001011000011011122122111111212222111221121222212211112121222111122112111111121211222212111111111111111111111111111", "positions_angstrom": [[7.308, 2.677, 12.533], [8.244, 7.063, 5.262], [1.873, 1.411, 7.081], [3.452, 6.861, 11.439], [3.126, 6.008, 12.738], [2.378, 6.44, 10.298], [1.326, 9.439, 7.35], [6.482, 6.197, 10.834], [10.087, 2.811, 9.667], [7.905, 9.722, 8.557], [9.527, 4.199, 12.328], [9.821, 8.393, 6.54], [7.322, 7.438, 11.404], [1.827, 3.066, 12.752], [4.308, 3.884, 6.47], [2.592, 0.848, 11.596], [5.747, 3.177, 10.294], [9.495, 9.501, 8.887], [7.973, 9.884, 5.346], [5.726, 4.216, 5.747], [7.394, 2.097, 5.614], [3.8, 10.243, 7.575], [0.734, 4.945, 14.591], [7.485, 3.846, 7.663], [7.24, 5.73, 9.456], [7.238, 3.66, 6.051], [0.405, 1.994, 6.83], [1.049, 2.588, 10.261], [6.432, 5.015, 11.941], [1.698, 5.361, 7.817], [2.664, 0.368, 15.729], [2.68, 9.256, 8.198], [3.299, 3.571, 10.667], [2.303, 9.766, 11.299], [9.054, 2.108, 10.697], [7.784, 0.582, 7.676], [1.443, 4.853, 6.286], [3.001, 4.612, 5.776], [4.816, 2.972, 12.876], [8.394, 4.509, 5.272], [8.338, 4.94, 8.521], [3.43, 1.327, 7.471], [1.965, 6.646, 8.756], [0.536, 7.417, 8.813], [7.343, 9.056, 11.511], [4.382, 4.26, 8.074], [9.505, 4.31, 9.448], [0.031, 8.687, 7.943], [7.431, 8.528, 7.519], [2.444, 9.656, 9.718], [3.39, 8.571, 11.922], [6.153, 9.546, 12.499], [0.649, 3.451, 6.194], [0.347, 5.81, 5.483], [7.161, 9.692, 9.996], [4.195, 2.248, 6.383], [9.213, 5.822, 5.798], [9.158, 5.789, 7.425], [6.009, 3.442, 11.906], [9.852, 1.128, 5.95], [4.916, 6.693, 10.729], [2.244, 2.481, 11.34], [8.248, 0.815, 6.123], [3.086, 7.684, 8.137], [8.273, 8.459, 6.103], [10.147, 2.132, 8.226], [10.178, 8.726, 12.703], [4.349, 3.315, 9.455], [3.798, 1.894, 8.943], [8.884, 2.756, 12.172], [0.865, 9.171, 11.683], [8.838, 7.819, 15.528], [9.252, 1.127, 22.462], [5.328, 9.963, 23.163], [8.054, 1.88, 19.791], [4.055, 2.821, 24.361], [5.528, 6.284, 22.85], [2.414, 9.788, 16.881], [7.201, 7.077, 21.736], [3.648, 4.474, 20.307], [10.331, 3.471, 18.363], [4.845, 6.186, 20.676], [5.49, 2.775, 20.695], [2.948, 7.846, 24.107], [5.557, 4.072, 15.744], [1.16, 4.497, 22.668], [5.422, 2.751, 22.82], [7.882, 1.084, 23.999], [0.49, 6.493, 22.65], [9.593, 2.666, 15.641], [2.503, 8.07, 19.644], [3.926, 4.458, 16.822], [2.708, 4.5, 23.97], [3.509, 9.801, 24.556], [9.158, 4.036, 22.157], [1.758, 4.616, 19.818], [0.09, 2.695, 22.927], [1.478, 2.34, 19.146], [6.127, 8.232, 23.652], [6.976, 6.071, 24.348], [3.914, 4.404, 22.325], [6.442, 4.469, 22.443], [2.22, 3.391, 17.42], [8.842, 9.605, 23.961], [1.254, 8.441, 23.198], [7.548, 3.425, 15.611], [0.433, 9.768, 20.538], [8.547, 7.208, 20.316], [10.054, 4.312, 20.201], [8.103, 7.705, 23.522], [3.083, 2.56, 20.354], [9.251, 2.754, 24.48], [7.726, 0.148, 17.709], [1.577, 2.83, 24.533], [1.678, 6.255, 24.411], [1.232, 0.838, 22.992], [8.1, 5.029, 19.847], [4.332, 8.035, 20.191], [0.014, 8.488, 17.696], [4.9, 4.284, 18.634], [10.339, 9.934, 22.399], [3.982, 7.874, 22.449], [9.508, 8.0, 22.054], [4.456, 1.057, 20.077], [6.266, 0.141, 24.738], [1.45, 9.503, 18.784], [10.442, 0.72, 18.47], [0.359, 2.539, 20.805], [10.341, 6.265, 20.636], [6.814, 3.572, 19.295], [0.48, 3.887, 16.396], [8.146, 7.244, 18.312], [8.014, 4.397, 23.846], [7.534, 3.454, 17.524], [6.545, 1.022, 22.434], [2.649, 0.565, 19.18], [8.34, 5.008, 14.803], [6.776, 2.836, 24.329], [9.406, 6.13, 23.858], [3.932, 1.024, 22.485], [4.133, 6.112, 24.369], [4.683, 9.214, 13.796], [2.807, 1.22, 24.131], [4.479, 7.53, 14.691], [8.342, 9.366, 20.01], [4.994, 7.67, 16.55], [2.279, 4.623, 13.553], [5.42, 1.268, 18.382], [8.792, 0.189, 15.54], [10.103, 7.169, 13.015], [9.402, 7.28, 17.021], [8.715, 0.377, 19.079], [10.09, 0.832, 14.725], [1.253, 1.255, 15.576], [9.668, 5.49, 13.643], [3.665, 6.406, 16.935], [5.409, 9.536, 15.823], [5.678, 0.711, 16.659], [3.095, 10.264, 14.273], [3.904, 1.453, 15.992], [3.167, 3.912, 15.009], [5.029, 8.323, 18.286], [8.799, 9.385, 12.147], [6.38, 6.755, 16.48], [10.294, 5.718, 16.978], [4.695, 2.695, 14.667], [9.56, 1.635, 13.192], [0.118, 9.725, 13.99], [5.076, 9.768, 20.882], [6.367, 1.714, 15.24]]}, "structure_after_r2SCAN": {"cell_angstrom": [10.5, 10.5, 30.0], "elements": "O O O Si O O O Si Si Si O O O O Si O O O O O O O O O O Si Si O O O Si Si O Si O O Si O O O Si Si Si O Si O O Si O O O O O O O O Si O Si O O Si Si O Si O Si Si O Si O O O Hf O O Hf O O Hf O O O Hf O O Hf Hf Hf O O Hf Hf O O O Hf Hf O O O O O O O Hf O Hf Hf Hf O O O O O O O Hf O O Hf O O Hf O Hf O O O Hf Hf O Hf O O O O O O O O Hf Hf O O Mo Ga O O O Mo Mo Mo O Ga O O Ga O O O O O O O Ga O O O O", "tags": "10011101101011011000001010011010111000100000101001110010001011000011011122122111111212222111221121222212211112121222111122112111111121211222212111111111111111111111111111", "positions_angstrom": [[7.357, 2.844, 12.5], [8.244, 7.063, 5.262], [1.873, 1.411, 7.081], [3.514, 6.993, 11.377], [3.246, 6.166, 12.7], [2.406, 6.488, 10.298], [1.326, 9.439, 7.35], [6.505, 6.302, 10.783], [10.116, 2.834, 9.657], [7.905, 9.722, 8.557], [9.545, 4.392, 12.293], [9.821, 8.393, 6.54], [7.379, 7.509, 11.387], [1.886, 3.204, 12.735], [4.308, 3.884, 6.47], [2.673, 0.964, 11.554], [5.788, 3.198, 10.248], [9.495, 9.501, 8.887], [7.973, 9.884, 5.346], [5.726, 4.216, 5.747], [7.394, 2.097, 5.614], [3.8, 10.243, 7.575], [0.863, 5.188, 14.517], [7.485, 3.846, 7.663], [7.263, 5.778, 9.434], [7.238, 3.66, 6.051], [0.405, 1.994, 6.83], [1.085, 2.667, 10.252], [6.386, 5.121, 11.882], [1.698, 5.361, 7.817], [2.784, 0.592, 15.606], [2.68, 9.256, 8.198], [3.34, 3.649, 10.629], [2.363, 9.885, 11.281], [9.114, 2.178, 10.743], [7.784, 0.582, 7.676], [1.443, 4.853, 6.286], [3.001, 4.612, 5.776], [4.862, 3.041, 12.81], [8.394, 4.509, 5.272], [8.338, 4.94, 8.521], [3.43, 1.327, 7.471], [1.965, 6.646, 8.756], [0.536, 7.417, 8.813], [7.4, 9.13, 11.484], [4.382, 4.26, 8.074], [9.511, 4.323, 9.439], [0.031, 8.687, 7.943], [7.431, 8.528, 7.519], [2.433, 9.701, 9.704], [3.453, 8.689, 11.871], [6.234, 9.648, 12.473], [0.649, 3.451, 6.194], [0.347, 5.81, 5.483], [7.147, 9.733, 9.977], [4.195, 2.248, 6.383], [9.213, 5.822, 5.798], [9.158, 5.789, 7.425], [6.042, 3.534, 11.842], [9.852, 1.128, 5.95], [4.964, 6.849, 10.636], [2.287, 2.581, 11.328], [8.248, 0.815, 6.123], [3.086, 7.684, 8.137], [8.273, 8.459, 6.103], [10.147, 2.132, 8.226], [10.218, 8.943, 12.726], [4.376, 3.314, 9.434], [3.798, 1.894, 8.943], [8.933, 2.929, 12.168], [0.928, 9.352, 11.729], [8.756, 8.27, 15.462], [9.416, 1.726, 22.394], [5.492, 10.563, 23.094], [8.337, 2.536, 19.805], [4.218, 3.42, 24.292], [5.691, 6.883, 22.782], [2.72, 10.086, 16.857], [7.381, 7.642, 21.689], [3.839, 5.048, 20.213], [10.442, 4.093, 18.369], [4.976, 6.788, 20.592], [5.708, 3.314, 20.606], [3.112, 8.446, 24.038], [5.706, 4.34, 15.732], [1.324, 5.096, 22.599], [5.585, 3.35, 22.752], [8.046, 1.683, 23.93], [0.654, 7.092, 22.582], [9.732, 2.909, 15.722], [2.538, 8.758, 19.716], [4.031, 4.841, 16.736], [2.872, 5.099, 23.901], [3.672, 10.401, 24.487], [9.329, 4.642, 22.098], [1.968, 5.232, 19.716], [0.253, 3.294, 22.859], [1.64, 2.906, 19.057], [6.291, 8.832, 23.583], [7.14, 6.671, 24.279], [4.078, 5.003, 22.256], [6.606, 5.069, 22.375], [2.232, 3.886, 17.237], [9.006, 10.204, 23.892], [1.417, 9.041, 23.129], [7.667, 3.674, 15.638], [0.312, 10.449, 20.349], [8.724, 7.875, 20.294], [10.267, 4.946, 20.167], [8.267, 8.305, 23.453], [3.3, 3.133, 20.196], [9.414, 3.353, 24.411], [8.254, 0.576, 17.942], [1.741, 3.429, 24.464], [1.842, 6.855, 24.343], [1.396, 1.437, 22.923], [8.311, 5.667, 19.771], [4.402, 8.635, 20.158], [0.202, 9.173, 17.383], [5.067, 4.759, 18.531], [10.503, 10.533, 22.33], [4.145, 8.473, 22.38], [9.71, 8.591, 22.033], [4.659, 1.605, 19.962], [6.429, 0.74, 24.669], [1.61, 10.117, 18.61], [10.778, 1.385, 18.419], [0.589, 3.16, 20.764], [10.532, 6.904, 20.575], [7.051, 4.184, 19.286], [0.393, 4.406, 16.384], [8.364, 7.992, 18.3], [8.178, 4.997, 23.777], [7.711, 3.91, 17.519], [6.709, 1.622, 22.365], [2.841, 1.106, 19.099], [8.598, 5.22, 14.895], [6.939, 3.436, 24.26], [9.57, 6.729, 23.789], [4.095, 1.624, 22.416], [4.297, 6.711, 24.301], [4.777, 9.351, 13.757], [2.971, 1.82, 24.062], [4.694, 7.701, 14.702], [8.38, 10.003, 20.271], [5.087, 7.983, 16.58], [2.378, 4.778, 13.486], [5.587, 1.546, 18.251], [8.779, 0.481, 15.58], [10.168, 7.388, 13.047], [9.521, 7.914, 16.921], [9.09, 0.951, 19.345], [10.115, 1.073, 14.78], [1.339, 1.357, 15.515], [9.778, 5.691, 13.577], [3.705, 6.779, 16.931], [5.525, 9.796, 15.735], [5.678, 0.988, 16.536], [3.172, 10.398, 14.194], [3.983, 1.724, 15.834], [3.409, 4.253, 14.892], [5.068, 8.795, 18.237], [8.847, 9.523, 12.081], [6.449, 7.02, 16.686], [10.38, 6.338, 16.899], [4.839, 3.001, 14.613], [9.615, 1.891, 13.249], [0.077, 9.951, 14.007], [5.205, 10.337, 20.827], [6.494, 1.987, 15.21]]}, "run_times": ["melt and quench of 2 cells with the learned potential PET-MAD, 64 runs (170 atoms): 2,516 to 6,238 s each on 4 vCPUs (AMD EPYC, Intel Xeon).", "r²SCAN relaxation, 128 runs (170 atoms): 104 to 777 s each on 16 vCPUs (AMD EPYC, Intel Xeon).", "HSE06 single point, 4 runs (170 atoms): 717 to 987 s each on 16 vCPUs (AMD EPYC, Intel Xeon)."]}